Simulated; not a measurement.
{"material": "MoSeTe on MoSe₂", "family": "stacked monolayers of transition-metal dichalcogenides", "design": {"first": "MoSe2", "second": "MoSeTe"}, "what": "The band offsets of one monolayer on another. The barrier for an electron is the second sheet's conduction edge less the first's, and for a hole the first's valence edge less the second's. Where a sheet's two faces are of different elements, the one named last faces the other sheet. A polar sheet's free structure may be given either way up. No sheet's stability was tested. Structures are Cartesian, in Å.", "method": "Each free sheet is relaxed in r²SCAN+rVV10 within its structure type, after a rough relaxation in PBEsol. Its band edges against the vacuum are HSE06's, with r²SCAN's shift by spin–orbit coupling. A slightly strained common cell, relaxed in r²SCAN+rVV10, adds the dipole that joining makes. It stands for a twisted or incommensurate stack, on which the spacing and binding depend. The sheets' mixing of states and screening of each other are left out, as are excitons, and an alloy is one ordered cell. All is in VASP, without spin polarisation.", "check_against_measurements": {"summary": "Five measured barriers for electrons, all between dichalcogenides of Mo, W or Pt, were missed by 0.07 eV on average, and the difference between two that share a sheet by 0.13 eV, against 0.29 for predicting no change. Three are differences of excitons' energies that neglect their binding, so are probably too small (Baranowski 2017, Catanzaro 2023, Zhao 2024), one is converted from a valence offset (Li 2021, with Goryca 2019's gaps), and the only one from tunnelling spectra was missed by 0.26 eV (Zhang 2025). No polar sheet, no sheet of Zr, Hf or Pd, and no gap or binding energy was checked.", "properties": {"barrier for electrons": {"bar": "missed, with only five measured junctions and four independent changes, where it asks for six of each (their error in a change was 0.13 eV, against 0.29 for predicting none)", "least_change_taken_as_resolved": "0.3 eV"}}, "failed": {"barrier for holes": "an error in a change of 1.12 eV, against a bar of 0.35 and 1.07 for predicting no change, mostly through three doubtful measurements among nine"}}, "first": {"name": "MoSe2", "formula": "MoSe2", "structure_type": "trigonal prisms, like MoS₂", "edges_against_the_facing_vacuum_eV": {"r2SCAN": {"valence": -5.551, "conduction": -3.987}, "HSE06": {"valence": -5.744, "conduction": -3.84}, "HSE06_with_spin_orbit_shift": {"valence": -5.643, "conduction": -3.849}}, "edges_in_this_cell's_zone": ["K", "K"], "gap_eV": 1.795, "least_direct_gap_eV": 1.795, "vacuum_rise_from_far_to_facing_side_eV": 0.0, "before_relaxing": {"symbols": ["Se", "Mo", "Se"], "cell": [[3.3536, 0.0, 0.0], [-1.6768, 2.904303, 0.0], [0.0, 0.0, 17.349461]], "positions": [[-0.0, 1.936202, 7.0], [0.0, 0.0, 8.674731], [-0.0, 1.936202, 10.349461]]}, "relaxed": {"symbols": ["Se", "Mo", "Se"], "cell": [[3.307754, 0.0, 0.0], [-1.653877, 2.864599, 0.0], [0.0, 0.0, 17.318361]], "positions": [[-0.0, 1.909733, 7.0], [-0.0, 0.0, 8.65918], [-0.0, 1.909733, 10.318361]]}}, "second": {"name": "MoSeTe", "formula": "MoTeSe", "structure_type": "trigonal prisms, like MoS₂", "edges_against_the_facing_vacuum_eV": {"r2SCAN": {"valence": -4.926, "conduction": -3.547}, "HSE06": {"valence": -5.104, "conduction": -3.388}, "HSE06_with_spin_orbit_shift": {"valence": -4.988, "conduction": -3.395}}, "edges_in_this_cell's_zone": ["K", "K"], "gap_eV": 1.592, "least_direct_gap_eV": 1.592, "vacuum_rise_from_far_to_facing_side_eV": -0.82, "before_relaxing": {"symbols": ["Se", "Mo", "Te"], "cell": [[3.3536, 0.0, 0.0], [-1.6768, 2.904303, 0.0], [0.0, 0.0, 17.613473]], "positions": [[-0.0, 1.936202, 7.0], [0.0, 0.0, 8.674731], [-0.0, 1.936202, 10.613473]]}, "relaxed": {"symbols": ["Se", "Mo", "Te"], "cell": [[3.423682, 0.0, 0.0], [-1.711841, 2.964995, 0.0], [0.0, 0.0, 17.458476]], "positions": [[-0.0, 1.976664, 7.0], [-0.0, 0.0, 8.606471], [-0.0, 1.976664, 10.458476]]}}, "alignment": "type II, with electrons in MoSe₂ and holes in MoSeTe, 1.23 eV apart", "barriers_from_first_into_second_eV": {"electron": 0.365, "hole": -0.567}, "stack": {"principal_strains": [[-0.0028, -0.0028], [0.0028, 0.0028]], "spacing_A": 3.737, "rigid_binding_meV_per_A2": 17.39, "rise_of_second_sheet_by_the_dipole_eV": -0.089, "before_relaxing": {"symbols": ["Se", "Mo", "Se", "Se", "Mo", "Se", "Se", "Mo", "Se", "Se", "Mo", "Se", "Se", "Mo", "Se", "Se", "Mo", "Se", "Se", "Mo", "Se", "Se", "Mo", "Se", "Se", "Mo", "Se", "Se", "Mo", "Se", "Se", "Mo", "Se", "Se", "Mo", "Se", "Se", "Mo", "Se", "Se", "Mo", "Te", "Se", "Mo", "Te", "Se", "Mo", "Te", "Se", "Mo", "Te", "Se", "Mo", "Te", "Se", "Mo", "Te", "Se", "Mo", "Te", "Se", "Mo", "Te", "Se", "Mo", "Te", "Se", "Mo", "Te", "Se", "Mo", "Te", "Se", "Mo", "Te"], "cell": [[11.893175, 0.0, 0.0], [5.946587, 10.299792, 0.0], [0.0, 0.0, 24.205837]], "positions": [[10.520885, 8.187014, 7.0], [9.148596, 9.5075, 8.65918], [10.520885, 8.187014, 10.318361], [13.722894, 7.394722, 7.0], [12.350604, 8.715208, 8.65918], [13.722894, 7.394722, 10.318361], [5.031728, 6.60243, 7.0], [15.552613, 7.922917, 8.65918], [5.031728, 6.60243, 10.318361], [8.233737, 5.810139, 7.0], [6.861447, 7.130625, 8.65918], [8.233737, 5.810139, 10.318361], [11.435745, 5.017847, 7.0], [10.063456, 6.338333, 8.65918], [11.435745, 5.017847, 10.318361], [2.744579, 4.225555, 7.0], [13.265464, 5.546042, 8.65918], [2.744579, 4.225555, 10.318361], [5.946588, 3.433264, 7.0], [4.574298, 4.75375, 8.65918], [5.946588, 3.433264, 10.318361], [9.148596, 2.640972, 7.0], [7.776307, 3.961458, 8.65918], [9.148596, 2.640972, 10.318361], [12.350605, 1.84868, 7.0], [10.978315, 3.169167, 8.65918], [12.350605, 1.84868, 10.318361], [3.659439, 1.056389, 7.0], [2.287149, 2.376875, 8.65918], [3.659439, 1.056389, 10.318361], [6.861448, 0.264097, 7.0], [5.489158, 1.584583, 8.65918], [6.861448, 0.264097, 10.318361], [16.010043, 9.771597, 7.0], [8.691167, 0.792292, 8.65918], [16.010043, 9.771597, 10.318361], [7.318877, 8.979305, 7.0], [0.0, 0.0, 8.65918], [7.318877, 8.979305, 10.318361], [14.18537, 7.036527, 17.205837], [15.176469, 8.75316, 15.599366], [14.18537, 7.036527, 13.747361], [11.212077, 5.319895, 17.205837], [12.203175, 7.036528, 15.599366], [11.212077, 5.319895, 13.747361], [11.212077, 1.886631, 17.205837], [12.203175, 3.603264, 15.599366], [11.212077, 1.886631, 13.747361], [8.238783, 7.036527, 17.205837], [9.229881, 8.75316, 15.599366], [8.238783, 7.036527, 13.747361], [8.238783, 3.603263, 17.205837], [9.229881, 5.319896, 15.599366], [8.238783, 3.603263, 13.747361], [8.238783, 0.169999, 17.205837], [9.229881, 1.886632, 15.599366], [8.238783, 0.169999, 13.747361], [5.265489, 5.319895, 17.205837], [6.256587, 7.036528, 15.599366], [5.265489, 5.319895, 13.747361], [5.265489, 1.886631, 17.205837], [6.256587, 3.603264, 15.599366], [5.265489, 1.886631, 13.747361], [11.212076, 8.753159, 17.205837], [6.256588, 0.17, 15.599366], [11.212076, 8.753159, 13.747361], [2.292195, 3.603263, 17.205837], [3.283293, 5.319896, 15.599366], [2.292195, 3.603263, 13.747361], [2.292196, 0.169999, 17.205837], [3.283294, 1.886632, 15.599366], [2.292196, 0.169999, 13.747361], [5.265489, 8.753159, 17.205837], [0.31, 0.17, 15.599366], [5.265489, 8.753159, 13.747361]]}, "relaxed": {"symbols": ["Se", "Mo", "Se", "Se", "Mo", "Se", "Se", "Mo", "Se", "Se", "Mo", "Se", "Se", "Mo", "Se", "Se", "Mo", "Se", "Se", "Mo", "Se", "Se", "Mo", "Se", "Se", "Mo", "Se", "Se", "Mo", "Se", "Se", "Mo", "Se", "Se", "Mo", "Se", "Se", "Mo", "Se", "Se", "Mo", "Te", "Se", "Mo", "Te", "Se", "Mo", "Te", "Se", "Mo", "Te", "Se", "Mo", "Te", "Se", "Mo", "Te", "Se", "Mo", "Te", "Se", "Mo", "Te", "Se", "Mo", "Te", "Se", "Mo", "Te", "Se", "Mo", "Te", "Se", "Mo", "Te"], "cell": [[11.893175, 0.0, 0.0], [5.946587, 10.299792, 0.0], [0.0, 0.0, 24.516502]], "positions": [[10.520434, 8.18738, 7.000306], [9.147881, 9.507813, 8.663307], [10.518547, 8.185048, 10.323586], [13.72324, 7.394785, 7.000114], [12.349137, 8.715599, 8.661822], [13.719894, 7.396759, 10.321138], [5.031635, 6.602633, 7.000609], [15.55242, 7.923462, 8.662661], [5.031523, 6.603867, 10.326591], [8.233392, 5.810139, 7.000286], [6.861709, 7.130515, 8.663528], [8.233844, 5.806291, 10.326187], [11.435507, 5.017398, 7.0], [10.063064, 6.337539, 8.661626], [11.43721, 5.015874, 10.319756], [2.744793, 4.225364, 7.00001], [13.265723, 5.546426, 8.66065], [2.747491, 4.228566, 10.322675], [5.946598, 3.433327, 7.000886], [4.575478, 4.754747, 8.662564], [5.947629, 3.433649, 10.32913], [9.148745, 2.640921, 7.000674], [7.77674, 3.960457, 8.663021], [9.149218, 2.638756, 10.327524], [12.3505, 1.848566, 7.000188], [10.978699, 3.167956, 8.661959], [12.35335, 1.849511, 10.324887], [3.659309, 1.056233, 7.000732], [2.287896, 2.377405, 8.662556], [3.66036, 1.057879, 10.328135], [6.861415, 0.264359, 7.000451], [5.488675, 1.58517, 8.66325], [6.858372, 0.264985, 10.32788], [16.010079, 9.771392, 7.000354], [8.690513, 0.791775, 8.663201], [16.007876, 9.772332, 10.327054], [7.318872, 8.979391, 7.000388], [3.8e-05, -0.00028, 8.663689], [7.319192, 8.978434, 10.32749], [14.185441, 7.036535, 17.516463], [15.177402, 8.753399, 15.912354], [14.187759, 7.03455, 14.066464], [11.212225, 5.319896, 17.516224], [12.203745, 7.037043, 15.913629], [11.210761, 5.321847, 14.067494], [11.212073, 1.886496, 17.516301], [12.202483, 3.602882, 15.913234], [11.208706, 1.887446, 14.062478], [8.238574, 7.036656, 17.516301], [9.230153, 8.753618, 15.912055], [8.239047, 7.038647, 14.062074], [8.238683, 3.603484, 17.516298], [9.228758, 5.320656, 15.912909], [8.236601, 3.604631, 14.060486], [8.239195, 0.169954, 17.515909], [9.229479, 1.887251, 15.912307], [8.24026, 0.170813, 14.060553], [5.265664, 5.319941, 17.515941], [6.256416, 7.036417, 15.911714], [5.265816, 5.316861, 14.06107], [5.265405, 1.886456, 17.516117], [6.25625, 3.602904, 15.912374], [5.266345, 1.886145, 14.059305], [11.211998, 8.753285, 17.516453], [6.257507, 0.170505, 15.91258], [11.215594, 8.755606, 14.063923], [2.292076, 3.603214, 17.516502], [3.283508, 5.318776, 15.913116], [2.290621, 3.600199, 14.064924], [2.292307, 0.169807, 17.515962], [3.283482, 1.885649, 15.912315], [2.292515, 0.170393, 14.060672], [5.265529, 8.753338, 17.516378], [0.309827, 0.169907, 15.911519], [5.266126, 8.751997, 14.06095]]}}, "run_times": ["r²SCAN+rVV10 relaxation of a free sheet in VASP, on 10×10 k-points (3 atoms): 293 s on 16 vCPUs (Intel Xeon).", "r²SCAN and HSE06 bands of a free sheet in VASP, on 18×18 k-points, 2 runs (3 atoms): 258 to 312 s each on 16 vCPUs (Intel Xeon).", "r²SCAN bands of a free sheet with spin–orbit coupling in VASP, on 36×36 k-points, 2 runs (3 atoms): 416 to 449 s each on 16 vCPUs (Intel Xeon).", "r²SCAN+rVV10 relaxation of a free sheet in VASP, on 9×9 k-points (3 atoms): 276 s on 16 vCPUs (Intel Xeon).", "r²SCAN+rVV10 search for the stack's spacing in VASP, on 2×2 k-points (75 atoms): 1,642 s on 60 vCPUs (Intel Xeon).", "r²SCAN+rVV10 relaxation of the stack in VASP, on 2×2 k-points (75 atoms): 789 s on 60 vCPUs (Intel Xeon).", "r²SCAN+rVV10 energy and dipole of the stack in VASP, on 2×2 k-points (75 atoms): 546 s on 60 vCPUs (Intel Xeon).", "r²SCAN+rVV10 energy and dipole of the stack's lower sheet in VASP, on 2×2 k-points (39 atoms): 670 s on 60 vCPUs (Intel Xeon).", "r²SCAN+rVV10 energy and dipole of the stack's upper sheet in VASP, on 2×2 k-points (36 atoms): 676 s on 60 vCPUs (AMD EPYC)."]}